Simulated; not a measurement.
{"formula": "Sn2TeSe6", "space_group": "C2/m", "property": "point defect", "of": {"defect": "Sn on Se's site", "site": ["Se", "4i", 0.5002, 0, 0.7376]}, "method": {"name": "r²SCAN+rVV10 supercell at one k-point, searched from several starting structures in PBEsol, corrected for its size, and set against HSE06's band edges", "program": "VASP 6.6.1, with our DFT code for the band edges and the permittivity, and pydefect 0.10.1 for the correction"}, "notes": ["Charges from +4 to −2 were calculated, in a supercell of 54 atoms whose images lie 11.6 Å apart. There, at one mean-value k-point, away from Γ, VASP relaxed 24 defect structures with PBEsol, and then, with r²SCAN+rVV10, the best at each charge that the defect held. A relaxation stops, often at its first step in the second functional, once it is predicted to gain under 4 meV more in the first or 8 meV in the second, and that gain is counted. One that runs out of steps may have up to 50 meV left. The size correction (after Kumagai and Oba) uses a static permittivity of 9 to 66 by axis. Of three sites it is on the one that is lowest at a charge of −2, by 0.21 and 0.46 eV in PBEsol. Its other charges were started only there, and on another site its levels may differ."], "caution": "Some of these results are doubtful; see the notes after them.", "structure": {"cell": {"a": 16.674, "b": 3.864, "c": 7.734, "beta": 103.06}, "sites": [["Sn", "4i", 0.3327, 0, 0.6649], ["Te", "2a", 0, 0, 0], ["Se", "4i", 0.1725, 0, 0.0898], ["Se", "4i", 0.166, 0, 0.5824], ["Se", "4i", 0.5002, 0, 0.7376]], "relaxed_in": "r²SCAN+rVV10", "starting_structure": "a calculated one from the Alexandria database"}, "values": {"host_band_gap_eV": 0.59, "stable_charges": [4, 2, 0], "further_charges_may_be_stable": true, "transition_levels": [{"charges": "+4/+2", "above_valence_band_eV": 0.32, "below_conduction_band_eV": 0.28}, {"charges": "+2/0", "above_valence_band_eV": 0.49, "below_conduction_band_eV": 0.1}], "formation_energy_with_fermi_level_at_valence_band_top_eV": {"+4": 0.86, "+3": 1.3, "+2": 1.5, "0": 2.47}, "formation_energy_with_fermi_level_in_mid_gap_eV": null, "growth_for_these_energies": {"favours_the_defect": "most", "chemical_potentials_from_elements_at_0_K_eV": {"Sn": -1.31, "Se": -0.01}, "in_equilibrium_with": ["the phases into which the crystal would decompose, in its place", "solid SnSe₂ from the Materials Project", "solid TeSe₂ from the Materials Project", "solid Te₂Se from our own calculations"]}, "opposite_growth": {"chemical_potentials_from_elements_at_0_K_eV": {"Sn": -1.33, "Se": 0.0}, "in_equilibrium_with": ["the phases into which the crystal would decompose, in its place", "elemental Se", "solid SnSe₂ from the Materials Project"], "adds_to_formation_energy_eV": 0.02}}, "ground_state": {"method": "r²SCAN+rVV10", "program": "our DFT code", "energy_above_hull_meV_per_atom": 8, "magnetic_order": "none"}, "notes_on_the_results": {"notes": ["Aligned by the mean electrostatic potential, HSE06's valence-band top lies 0.12 eV below r²SCAN+rVV10's, and its conduction-band bottom 0.16 eV above r²SCAN+rVV10's, whose gap is 0.31 eV with the supercell's settings. These values leave out spin–orbit coupling, which hardly changes the ground state's gap. Unless it is said below, a deep level stays put while those edges move, so its depth changes by that edge's shift.", "The level (+4/+2) takes more than one electron at once (negative U), and there the charge +3 lies 0.12 eV higher. The level (+2/0) takes more than one electron at once, but there the charge +1 lies 0.08 eV higher by a hydrogen-like estimate, so near that a negative U isn't shown.", "At a charge of −2, it has 1 Sn at 2.92 Å, 2 Te at 2.94 Å and 3 Se at 3.23 to 3.39 Å, where Se had 1 Sn at 2.72 Å and 2 Te at 2.80 Å, and lies 0.5 Å off the site. At a charge of 0, it has 4 Se at 2.81 to 3.13 Å, 1 Sn at 3.00 Å and 1 Te at 3.29 Å, where Se had 1 Sn at 2.72 Å and 2 Te at 2.80 Å (of which 1 Te is now 4.24 Å away), and lies 1.5 Å off the site. At a charge of +2, it has 3 Se at 2.75 to 2.87 Å, where Se had 1 Sn at 2.72 Å and 2 Te at 2.80 Å (of which 1 Sn is now 4.04 Å away and 2 Te are now 3.50 to 3.76 Å away), and lies 1.2 Å off the site. At a charge of +4, it has 3 Se at 2.71 to 2.75 Å, where Se had 1 Sn at 2.72 Å and 2 Te at 2.80 Å (of which 1 Sn is now 4.17 Å away and 2 Te are now 3.68 to 3.71 Å away), and lies 1.3 Å off the site.", "These energies put the crystal 8 meV per atom above its competing phases of other formulas, which is within the functional's error, so it is taken as level with them, which narrows the chemical potentials' range or fixes them.", "At a charge of −2 the defect can capture a hole from the valence-band top, which frees 0.37 eV. Its luminescence isn't settled, since its level (−1/−2) turns on whether one of its orbitals moves with a band edge, which is in doubt, so these numbers are only for information. The atoms then move, by 4.5 amu^½ Å in mass-weighted distance, and give 0.19 eV to phonons, so the emission peaks at 0.17 eV. Of that relaxation, 0.06 eV is the correction for the cell's size, mostly for the ions' polarisation beyond it. The motion and its forces are only those within the cell. By the forces that set off that motion, the phonons' mean energy is 13 meV, and so the Huang–Rhys factor is 15. That makes the band 0.12 eV wide at half its height in the cold, and 0.24 eV at 300 K. The two states' parabolas cross 0.04 eV up, which is the classical barrier to capture without light. Any error in HSE06's gap passes into these energies. This capture is at the level (−1/−2), 0.37 eV above the valence-band top and 0.23 eV below the conduction-band bottom. That isn't among the levels above, since the state at a charge of −1 misses being stable by 0.14 eV where it comes nearest. In that state, with one unpaired electron and 79% of the atoms' spin on two Sn and four Se, it has 2 Te at 3.01 Å, 3 Se at 3.13 to 3.31 Å and 1 Sn at 3.17 Å, where Se had 1 Sn at 2.72 Å and 2 Te at 2.80 Å, and lies 0.6 Å off the site.", "The energy at a charge of −2 turns on whether one of its orbitals shifts with a band edge from r²SCAN to HSE06, so neither that nor its levels are settled. Whether a charge more negative than 0 is stable isn't known, since that turns on an energy that this method can't give.", "These numbers aren't settled, and are only for information. With the Fermi level at the valence-band top, the formation energy came out at 3.12 eV at a charge of −1 and 3.49 eV at −2. Counted from the valence-band top, the runs put the level (0/−2) at 0.51 eV. In mid-gap the formation energy came out at 2.05 eV.", "No charge more positive than +4 was calculated, though it may reach one, so a level may be missing, and the formation energy too high. Only the nearest neighbours are listed, so longer bonds may be left out.", "The remaining notes are on the crystal's structure and ground state.", "In r²SCAN+rVV10, a gap as narrow as this crystal's is often half the real one, or less."], "on_the_method": {"known_error": "This sort of defect wasn't checked systematically, but donors' levels deeper than 0.1 eV were 0.4 eV from measured ones on average, and anion vacancies' 0.6 eV; formation energies were 0.5 eV off for Schottky and Frenkel pairs, nearly all in halides, and a like calculation of neutral oxygen vacancies was 0.8 eV off."}}, "run_times": {"this_property": ["Our DFT code, r²SCAN single point, 2 runs (9 atoms): 8 s (36 k-points) and 15 s (160 k-points) on 4 vCPUs (AMD EPYC).", "Our DFT code, r²SCAN single point with band energies (9 atoms, 96 k-points, bands at 170 k-points): 19 s on 16 vCPUs (AMD EPYC).", "Our DFT code, r²SCAN single point with band energies (9 atoms, 96 k-points, bands at 53 k-points): 19 s on 4 vCPUs (AMD EPYC).", "Our DFT code, HSE06 single point with band energies (9 atoms, 80 k-points, bands at 6 k-points): 4.0 min on 16 vCPUs (Intel Xeon).", "Our DFT code, r²SCAN single point with band energies (9 atoms, 96 k-points, bands at 4 k-points): 20 s on 4 vCPUs (Intel Xeon).", "Our DFT code, r²SCAN DFPT Γ-point phonons, permittivity and Born charges with their ground state (9 atoms, 96 k-points, 288-point k-mesh for the density and further k-points of its own for the field's response): 4.3 min on 16 vCPUs (Intel Xeon).", "pydefect, finite-size charge corrections, 28 runs: 2 to 3 s each on 4 vCPUs, summing to 60 s.", "Its runs, timed or not, include those on the perfect crystal, and any on an element, but not those behind its hull of competing phases."]}}